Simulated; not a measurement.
{"film": "Rh", "face": "Rh(111)", "precursor": "Rh(C2H4)2(acac)", "co_reactants": ["O2", "H2"], "abbreviations": {"Hacac": "acetylacetone (enol), C5H8O2", "acac": "acetylacetonate, C5H7O2"}, "about": "A calculated cycle of thermal atomic layer deposition (ALD), in growth on one face of the film itself, so it says nothing of nucleation on another material. Its values are calculated, and use a measurement only where they say so. The precursor and the process may never have been tried, and volatility wasn't calculated. * marks an adsorbed species, (g) a gas and (s) a solid. Formulas show which atoms are joined, and no multiple bonds.", "caveat": "In rev-vdW-DF2's tests of this slab with Cl, CO and an adatom, a finer k-mesh than the energies' moved an energy of adsorption by up to 0.01 eV (0.6%), a wider cell (where the site was the same) by 0.04 eV (2.1%), and more held layers by 0.06 eV (3.0%), where the percentages are of those energies' mean size. The clean slab has no moment in rev-vdW-DF2, but r²SCAN+rVV10 has a magnetic state that is 3 meV an atom lower, which isn't used.", "series": ["Thermal ALD on Rh(111) with O2 and then H2, in which the metal's precursor changes", "Thermal ALD on Rh(111) from Rh(C2H4)2(acac), in which the co-reactant changes", "Thermal ALD from Rh(C2H4)2(acac) and O2 and then H2, in which the film or its face changes"], "conditions": "Rh(C2H4)2(acac) at 10 Pa for 2 s, then O2 at 100 Pa for 10 s, then H2 at 100 Pa for 10 s, each followed by 5 s in vacuum.", "method": {"slab": "The slab was cut from the crystal at rev-vdW-DF2's lattice (a = 3.811 Å), and is 6.6 Å thick, with its lowest 50% of atoms held.", "dft": "Plane-wave PAW DFT in our DFT code. Each adsorbed fragment and each step was calculated alone on a slab about 11 to 14 Å wide. Learned potentials proposed poses and paths, and rev-vdW-DF2 gave the structures and the adsorbates' harmonic vibrations. r²SCAN+rVV10, optB88-vdW and RPBE are single points on those. optB88-vdW is close kin to rev-vdW-DF2, so their agreement shows little. RPBE has no dispersion, and can leave a molecule unbound on those structures, which acts as a false barrier to its landing, so its kinetics means little for bulky precursors.", "network": "The steps were listed by rule: the loss of each ligand, the scissions of small fragments, chosen transfers of H and of ligands, and the ways to volatile products. A step outside that list may be faster. A metal complex or silane that any of our cycles doses is taken only in the pose in which it lands, even where a step makes it on the face. Some have a form that is lower by 0.2 to about 2 eV, so such a step can be far too slow. A larger ligand breaks down only by the one or two routes that a rough search with the learned potential PET-MAD found easiest, and takes H in one order. That choice matters: for one Ru precursor, adding other cycles' carbon fragments cut the growth 7 to 600 times, and the precursor's own deposition thousands of times.", "rates": "Harmonic transition-state theory, on the adsorbates' own modes less a saddle's lowest, with those under 50 cm⁻¹ raised to that, and ideal gases with their full entropy. There's no tunnelling, and equivalent paths count once. Diffusion and a molecule's landing in its adsorbed state are assumed to have no barrier. An atom joins or leaves a solid, with no barrier, as a bare adatom. On a flat face a lone one usually lies well above the solid, so the last ligand may leave more easily at a real step or island. A metal atom can also do so with one of the face's O, as at a kink, and in a further run with one halogen. Either can give etching, which may or may not be real. Where DFT's layers of a compound film's own elements, or of Al or Zn, gather into islands, atoms also pass straight between those and the solids, which can speed etching as well as growth, though a step's values are a lone adatom's. Other atoms first have to leave theirs.", "simulation": "Our own mean-field rate equations, with 15 sites a nm² and nothing fitted to measurements, ran from the clean face for up to 100 cycles. Residues can go on building up for thousands, so even a growth that isn't marked as still changing may later fall, or stop. By-products never return, one with a metal, Si or B but no C or H leaves no faster than its vapour pressure in that functional allows (where it isn't also a reactant, and the calculated solids and 100 Pa of O2 can make it up; RPBE's is often many powers of ten above the others', and can give false etching), and the face keeps its structure. In a cycle, residues stay on top and block the face, and a solid that their chemical potentials favour is only noted. The precursor was also run by itself, on the steps that all its cycles on this face share, and once more with its metal's carbides, nitrides, oxides and phosphides free to grow and one atomic layer of the film within reach. Any carbon of its own can also become graphite, with no barrier, in a third such run, and in no other. In those three its own O, and its N except on a nitride, are crowded as its other fragments are. No other solid has a surface of its own, so the model can miss the growth of an oxide that ends a real window. The cycles ended sooner only where they repeated exactly, or were very slow to integrate. Any others are marked as still changing if their deposit varied by over 5% plus 0.005 atoms a nm² in the last 30, unless they swing. A swing's mean can depend on the time steps. Bare foreign adatoms that are under 1e-20 a site name no solid, unless the face also holds islands of them, or bare carbon chains.", "crowding": "A fragment's binding weakens as in DFT's layers of it, or of one with the same two or more atoms other than H, and steeply beyond the densest, which a small cell can make too sharp for a large ligand. Any other, and NH3, is raised by the layer's spreading pressure times its van der Waals footprint, and if it's volatile by at most its binding. Any attraction in DFT's layers is left out, unless single atoms gather into islands. A gas with a calculated vapour pressure counts as volatile above 1e-4 Pa, a sharp switch that can itself start or stop the growth. Only this cycle's own layers lend their curves, so another cycle on this face may crowd the same fragment differently. A molecule that may lie on top of the layer takes almost no room, so one that evaporates slowly can pile up past a layer. A metal complex's saddle is raised as its reactants are, and any other by the mean of its two sides. There are no hydrogen bonds between unlike species, so NH3 and H2O are hindered too much. In 5678 of our rev-vdW-DF2 calculations of a fragment or a saddle in a layer of another, made after this rule was chosen, the mean rise was 0.52 eV, and 0.80 eV by this rule, whose mean error was 0.50 eV (77% of the rises' mean size). 40% of those layers were of O, CO, Cl or F, and 75% on pure metals. A full layer can jam, since a step's products need their whole size in it, which can give a false lack of growth. Growth can be very sensitive to those sizes: making one residue 7% smaller cut one cycle's a hundredfold, and giving fragments that differ only in H their own sizes, in place of one, moved some onsets by over 200 K, in several functionals alike. The model also assumes that H crowds only H, that bare metal atoms crowd only each other, that a co-reactant's own O, N, halogen, Si, B, Al or Zn species crowd only each other (but for O beside a halide or oxide precursor), and that all the rest crowd each other. In DFT's layers those groups do crowd each other. The assumption stands in for a real layer's defects and for reactions on top of it, so the groups' amounts can add up to more than a real face holds. One further run has a single group. Where a layer was calculated in two cells, and its lone fragment binds more strongly in the wider one than in the narrower, that gain is left out, as is any smaller repulsion."}, "checks_against_measurements": ["This model missed our pass mark against published processes (70% of each outcome right, and temperatures within 50 K, better than guessing their median and 75% in order). So did an earlier version, whose cases guided its changes. It ran at its own doses, on flat faces, and is fitted to no case, but wasn't built blind to any. Growth counted, self-limited or not, at any temperature that the paper tried, unless one foreign solid stayed favoured. The figures are rev-vdW-DF2's. Its new cases are too few for a pass. Of 6 processes that grew the metal, it grew it in 3, but all of those are just old cases with one more dose. In 6 that grew an oxide or a nitride, it grew no metal, but nothing else either. For 7 precursors, its temperatures of decomposition were a mean 219 K from the published ones (42% of the absolute temperature; +162 K with its sign), or 120 K (23%; +40 K) if their carbon can become graphite, against 85 K for guessing their median. Many of the published ones are only upper bounds, and one is disputed. On the old cases, which are no test of the changes, it grew the metal in 19 of the 24 that did (RPBE in 4, and rev-vdW-DF2 in 2 if every adsorbate crowds every other), and wrongly in 3 of the 11 that didn't. It was off by 78 K (16%; +58 K) in 18 lowest reported temperatures of growth, against 47 K for guessing, and by 267 K (50%; +255 K) in 8 of decomposition, or 126 K (24%; +37 K) with graphite, against 86 K. Temperatures outside 50 to 650 °C count as those ends, and without graphite 9 of the 15 precursors didn't decompose below 650 °C. Most of the processes that grew the metal burn the ligands of Ru, Rh or Ir, and none confirms the model's growth from a chloride, or of a silicide or an aluminide.", "Against the tabulated enthalpies of 26 whole reactions of 12 precursors (halides, carbonyls and RuO₄), for each molecule of precursor, the mean absolute error was 1.57 eV (47% of the mean size) in rev-vdW-DF2, 1.59 (47%) in r²SCAN+rVV10, 1.94 (57%) in optB88-vdW and 1.76 (52%) in RPBE. Every one was too far uphill in every method, so the methods' spread doesn't show this error. VASP repeated three of them in all but RPBE, and was a further 0.05 to 0.36 eV uphill (2% to 13% of the error). In rev-vdW-DF2, 93 differences between them of over 0.3 eV (5.1 on average) were 15% off, and 95% had the right sign. So rev-vdW-DF2 missed our pass mark (0.5 eV and 15%). For 3 that burn two precursors' ligands, the mean absolute error was 5.53 eV (8.9% of the mean size) in rev-vdW-DF2, 4.46 (7.1%) in r²SCAN+rVV10, 5.67 (9.1%) in optB88-vdW and 4.88 (7.8%) in RPBE. So rev-vdW-DF2 missed our pass mark (the same).", "Against 15 barriers of small molecules on Ru, Rh, Ir and NiAl, derived from measurements (three are those of functionals that match molecular beams, one of them RPBE), the mean absolute error was 0.41 eV (46% of the mean size) in rev-vdW-DF2, 0.50 (55%) in r²SCAN+rVV10, 0.35 (39%) in optB88-vdW and 0.16 (18%) in RPBE. On average rev-vdW-DF2 put the 7 from the gas 0.56 eV (77%) too low, the 5 splittings on the surface 0.29 eV (31%) too low and the 3 recombinations 0.28 eV (22%) too high. In rev-vdW-DF2, 29 differences between them of over 0.2 eV (0.87 on average) were 58% off, and 86% had the right sign. So rev-vdW-DF2 missed our pass mark (0.2 eV and 25%, with differences under 50% off and 85% right in sign). RPBE met it. Trends between faces are barely tested. No measured case had a halogen, a precursor or a large ligand, or was on Mo or a silicide.", "Against 9 binding energies of H, O and small molecules on Ru, Rh and Ir, derived from measurements, the mean absolute error was 0.33 eV (29% of the mean size) in rev-vdW-DF2, 0.49 (43%) in r²SCAN+rVV10, 0.33 (29%) in optB88-vdW and 0.29 (25%) in RPBE. In rev-vdW-DF2, all of them were too strong. RPBE's error is mostly that of NH₃ and two alkanes, which it binds too weakly or not at all. In rev-vdW-DF2, 7 differences between them of over 0.2 eV (0.61 on average) were 25% off, and 100% had the right sign. So rev-vdW-DF2 missed our pass mark (0.2 eV and 25%, with differences under 50% off and 85% right in sign). Trends between faces are barely tested. No measured case had a halogen, a precursor or a large ligand, or was on Mo or a compound."], "this_network": {"fragments": 65, "steps": {"with a saddle": 122, "with an estimated top": 3, "left out for want of a value": 1}, "layers": 12, "left_out": ["CH2* + O* → CH* + OH*"]}, "how_steps_are_given": "Each functional's list is the reaction energy and the barrier (electronic, in eV), and log10 of the rate constant per second at 200, 300 and 400 °C. All are for the bare face, and count from reactants that lie apart, so crowding changes them. A rate is the constant times each reactant's coverage, and a landing's is for one site at its dose's pressure. The bonds and the prefactor are rev-vdW-DF2's, and the prefactor goes with the electronic barrier at 300 °C. The lists of fastest steps rank only scissions, chosen transfers and desorption, and not additions or most other reverse steps, which may be faster.", "cycle": {"simulation": "rev-vdW-DF2's at 250 °C", "outcome": "self-limited growth", "its last cycle's balance for each Rh atom, to two figures, without traces but with side reactions, which an endless supply of gas can make huge": "Rh(C2H4)2(acac)(g) + 2.9 H2(g) + 11 O2(g) → Rh(s) + 0.054 CH2CO(g) + 0.41 C2H4(g) + 6.1 CO2(g) + 1.9 CO(g) + 9.5 H2O(g)", "route": "One closed route along that cycle's net flows, for one unit of Rh. Others run beside it, so its net reaction needn't be the balance. On balance this route takes up no H2.", "net": {"reaction": "Rh(C2H4)2(acac)(g) + 43/4 O2(g) → Rh(s) + 7 CO2(g) + 2 CO(g) + 15/2 H2O(g)", "electronic energy, and free energy at 200, 300 and 400 °C with each gas at 1 bar, in eV": {"rev-vdW-DF2": [-42.85, -45.86, -46.51, -47.15], "r²SCAN+rVV10": [-42.14, -45.15, -45.8, -46.44], "optB88-vdW": [-42.75, -45.76, -46.41, -47.05], "RPBE": [-42.46, -45.47, -46.12, -46.76]}, "agreement": "The functionals agree on the sign at 300 °C, where they differ by up to 0.71 eV, or 2% of its mean size.", "by_other_methods": {"about": "Enthalpy at 298 K, partly from measurement. The gases and the solid's free atoms are in each method, in Gaussians, with rev-vdW-DF2's vibrations. The atoms condense by their elements' measured enthalpies of sublimation (CRC Handbook, 2000), and a compound forms from its elements in rev-vdW-DF2. It has no spin–orbit coupling, whose lowering of a heavy atom would put deposition further downhill. No rate or simulation uses it. Against the tabulated enthalpies of 12 reductions of gaseous halides and oxides by H₂, the mean absolute error was 0.46 eV (20% of the mean size) in ωB97M-V, 0.55 (23%) in ωB97M(2) and 0.35 (15%) in CCSD(T). So ωB97M-V missed our pass mark (0.5 eV and 15%). On the 26 reactions by which the slabs' methods were checked, the mean absolute error was 0.72 eV (21% of the mean size) in ωB97M-V, 0.85 (25%) in ωB97M(2) and 0.32 (9.4%) in CCSD(T). On the 3 that burn ligands, the mean absolute error was 1.68 eV (2.7% of the mean size) in ωB97M-V, 1.68 (2.7%) in ωB97M(2) and 0.32 (2.1%) in CCSD(T) (on the 1 that gave a value). No scored case had Rh or Ir.", "enthalpy_at_25_°C_eV": {"CCSD(T)": -46.9, "ωB97M-V": -46.18, "ωB97M(2)": -45.94}}}, "doses": [{"dose": "Rh(C2H4)2(acac)", "sum": "Rh(C2H4)2(acac)(g) → Rh(s) + 2 CO(g) + 5 H2(g) + 2 CHC* + 3 CH*", "steps": [{"step": "Rh(C2H4)2(acac)(g) → Rh(C2H4)2(acac)*", "rev-vdW-DF2": [-2.46, 0.0, 3.7, 3.7, 3.6], "r²SCAN+rVV10": [-3.12, 0.0, 3.7, 3.7, 3.6], "optB88-vdW": [-2.48, 0.0, 3.7, 3.7, 3.6], "RPBE": [0.47, 0.47, -8.3, -7.4, -6.8]}, {"step": "Rh(C2H4)2(acac)* → Rh(CH3C(O)CHC(CH2)O)(C2H4)2* + H*", "rev-vdW-DF2": [-0.34, 0.45, 9.5, 10.1, 10.5], "r²SCAN+rVV10": [-0.42, 0.39, 10.1, 10.6, 10.9], "optB88-vdW": [-0.22, 0.54, 8.4, 9.2, 9.8], "RPBE": [-0.2, 0.55, 8.3, 9.1, 9.7], "bonds_at_the_saddle": "C–H 1.40 Å", "log10_prefactor": 14.0}, {"step": "Rh(CH3C(O)CHC(CH2)O)(C2H4)2* → Rh(C2H4)2* + CH3C(O)CHC(CH2)O*", "rev-vdW-DF2": [0.05, 0.43, 9.0, 9.8, 10.4], "r²SCAN+rVV10": [0.03, 0.37, 9.6, 10.3, 10.8], "optB88-vdW": [0.04, 0.36, 9.7, 10.4, 10.9], "RPBE": [-0.23, 0.31, 10.2, 10.8, 11.2], "bonds_at_the_saddle": "Rh–O 2.47 Å", "log10_prefactor": 13.6}, {"step": "CH3C(O)CHC(CH2)O* → CH2C(O)CHC(CH2)O* + H*", "rev-vdW-DF2": [-0.4, 0.26, 10.7, 10.9, 11.1], "r²SCAN+rVV10": [-0.52, 0.2, 11.3, 11.4, 11.6], "optB88-vdW": [-0.29, 0.39, 9.3, 9.8, 10.2], "RPBE": [-0.12, 0.52, 7.9, 8.7, 9.2], "bonds_at_the_saddle": "C–H 1.44 Å", "log10_prefactor": 13.2}, {"step": "CH2C(O)CHC(CH2)O* → CH2C(O)CHC(CH)O* + H*", "rev-vdW-DF2": [0.54, 1.13, 3.2, 5.1, 6.4], "r²SCAN+rVV10": [0.63, 1.24, 2.0, 4.1, 5.5], "optB88-vdW": [0.62, 1.2, 2.4, 4.4, 5.8], "RPBE": [0.38, 0.99, 4.7, 6.3, 7.4], "bonds_at_the_saddle": "C–H 1.58 Å", "log10_prefactor": 15.0}, {"step": "CH2C(O)CHC(CH)O* → CH2C(O)CHCO* + CH*", "rev-vdW-DF2": [-0.68, 0.52, 7.8, 8.7, 9.4], "r²SCAN+rVV10": [-0.86, 0.52, 7.8, 8.7, 9.4], "optB88-vdW": [-0.59, 0.6, 7.0, 8.1, 8.8], "RPBE": [-0.45, 0.65, 6.4, 7.6, 8.4], "bonds_at_the_saddle": "C–C 1.82 Å", "log10_prefactor": 13.3}, {"step": "Rh(C2H4)2* → Rh(C2H4)* + C2H4*", "rev-vdW-DF2": [-0.11, 0.09, 11.3, 11.4, 11.5], "r²SCAN+rVV10": [-0.08, 0.11, 11.2, 11.4, 11.5], "optB88-vdW": [-0.11, 0.11, 11.2, 11.3, 11.4], "RPBE": [-0.23, 0.16, 10.7, 10.9, 11.1], "bonds_at_the_saddle": "Rh–C 2.60 Å", "log10_prefactor": 12.3}, {"step": "CH2C(O)CHCO* → CH2C(CH)O* + CO*", "rev-vdW-DF2": [-0.26, 0.82, 5.4, 6.9, 7.9], "r²SCAN+rVV10": [-0.28, 0.91, 4.4, 6.1, 7.3], "optB88-vdW": [-0.23, 0.81, 5.5, 7.0, 8.0], "RPBE": [-0.44, 0.6, 7.7, 8.8, 9.6], "bonds_at_the_saddle": "C–C 1.83 Å", "log10_prefactor": 14.1}, {"step": "CH2C(CH)O* → CH2C(C)O* + H*", "rev-vdW-DF2": [-0.1, 0.45, 10.3, 10.9, 11.4], "r²SCAN+rVV10": [-0.17, 0.56, 9.1, 10.0, 10.6], "optB88-vdW": [-0.02, 0.47, 10.1, 10.8, 11.3], "RPBE": [-0.04, 0.23, 12.6, 12.9, 13.1], "bonds_at_the_saddle": "C–H 1.55 Å", "log10_prefactor": 14.9}, {"step": "CH2C(C)O* → CH2CO* + C*", "rev-vdW-DF2": [-0.29, 0.55, 8.4, 9.3, 10.0], "r²SCAN+rVV10": [-0.39, 0.65, 7.3, 8.5, 9.3], "optB88-vdW": [-0.27, 0.54, 8.5, 9.4, 10.1], "RPBE": [-0.27, 0.39, 10.1, 10.8, 11.2], "bonds_at_the_saddle": "C–C 1.99 Å", "log10_prefactor": 14.2}, {"step": "Rh(C2H4)* → Rh* + C2H4*", "rev-vdW-DF2": [0.35, 0.52, 6.8, 7.7, 8.4], "r²SCAN+rVV10": [0.32, 0.46, 7.4, 8.2, 8.8], "optB88-vdW": [0.35, 0.52, 6.7, 7.7, 8.3], "RPBE": [0.61, 0.83, 3.4, 4.9, 6.0], "bonds_at_the_saddle": "Rh–C 2.78 Å", "log10_prefactor": 12.3}, {"step": "CH2CO* → CHCO* + H*", "rev-vdW-DF2": [-0.17, 0.5, 9.6, 10.3, 10.8], "r²SCAN+rVV10": [-0.14, 0.56, 8.9, 9.7, 10.3], "optB88-vdW": [-0.12, 0.55, 9.0, 9.8, 10.4], "RPBE": [-0.26, 0.4, 10.6, 11.2, 11.6], "bonds_at_the_saddle": "C–H 1.54 Å", "log10_prefactor": 14.7}, {"step": "C2H4* → CH2CH* + H*", "times": "2", "rev-vdW-DF2": [-0.07, 0.45, 9.0, 9.5, 9.9], "r²SCAN+rVV10": [-0.17, 0.44, 9.0, 9.6, 10.0], "optB88-vdW": [0.08, 0.56, 7.8, 8.6, 9.1], "RPBE": [0.13, 0.62, 7.2, 8.1, 8.7], "bonds_at_the_saddle": "C–H 1.61 Å", "log10_prefactor": 13.5}, {"step": "CHCO* → CO* + CH*", "rev-vdW-DF2": [-1.19, 0.24, 11.0, 11.4, 11.7], "r²SCAN+rVV10": [-1.33, 0.2, 11.4, 11.8, 12.0], "optB88-vdW": [-1.13, 0.32, 10.1, 10.7, 11.0], "RPBE": [-1.11, 0.31, 10.2, 10.8, 11.1], "bonds_at_the_saddle": "C–C 1.59 Å", "log10_prefactor": 13.5}, {"step": "CH2CH* → C2H2* + H*", "times": "2", "rev-vdW-DF2": [-0.42, 0.22, 11.4, 11.7, 11.9], "r²SCAN+rVV10": [-0.46, 0.21, 11.4, 11.7, 11.9], "optB88-vdW": [-0.37, 0.27, 10.8, 11.2, 11.5], "RPBE": [-0.35, 0.28, 10.8, 11.1, 11.4], "bonds_at_the_saddle": "C–H 1.50 Å", "log10_prefactor": 13.6}, {"step": "C2H2* → CHC* + H*", "times": "2", "rev-vdW-DF2": [0.27, 0.97, 4.6, 6.2, 7.3], "r²SCAN+rVV10": [0.17, 0.93, 5.1, 6.6, 7.7], "optB88-vdW": [0.4, 1.09, 3.3, 5.1, 6.4], "RPBE": [0.39, 1.09, 3.3, 5.1, 6.4], "bonds_at_the_saddle": "C–H 1.61 Å", "log10_prefactor": 14.7}, {"step": "CO* → CO(g)", "times": "2", "rev-vdW-DF2": [2.1, 2.1, -5.7, -1.9, 0.7], "r²SCAN+rVV10": [2.3, 2.3, -7.8, -3.7, -0.8], "optB88-vdW": [2.0, 2.0, -4.6, -1.0, 1.5], "RPBE": [1.58, 1.58, -0.2, 2.7, 4.6], "log10_prefactor": 16.6}, {"step": "C* + H* → CH*", "rev-vdW-DF2": [-0.28, 0.74, 5.5, 6.9, 7.8], "r²SCAN+rVV10": [-0.17, 0.82, 4.7, 6.2, 7.3], "optB88-vdW": [-0.35, 0.74, 5.5, 6.9, 7.9], "RPBE": [-0.37, 0.73, 5.6, 7.0, 8.0], "bonds_at_the_saddle": "C–H 1.61 Å", "log10_prefactor": 13.4}, {"step": "2 H* → H2*, with no saddle by assumption", "times": "5", "note": "Many starts of H2* fell apart as they relaxed on the learned potential PET-MAD, so the simulation lets it split and rejoin with no saddle, beside any path that has one. DFT didn't test that.", "reaction_energy_eV": {"rev-vdW-DF2": 0.57, "r²SCAN+rVV10": 0.62, "optB88-vdW": 0.53, "RPBE": 0.53}}, {"step": "H2* → H2(g)", "times": "5", "rev-vdW-DF2": [0.47, 0.47, 9.4, 10.2, 10.7], "r²SCAN+rVV10": [0.65, 0.65, 7.4, 8.6, 9.3], "optB88-vdW": [0.39, 0.39, 10.3, 10.9, 11.3], "RPBE": [0.22, 0.22, 12.0, 12.3, 12.6], "log10_prefactor": 14.3}, {"step": "Rh* → Rh(s)", "reaction_energy_eV": {"rev-vdW-DF2": -1.55, "r²SCAN+rVV10": -1.62, "optB88-vdW": -1.47, "RPBE": -1.36}}]}, {"dose": "O2", "sum": "43/4 O2(g) + 2 CHC* + 3 CH* → 7 CO2(g) + 5/2 H2O(g) + 5 O*", "steps": [{"step": "O2(g) → O2*", "times": "43/4", "rev-vdW-DF2": [-1.7, 0.0, 5.2, 5.1, 5.1], "r²SCAN+rVV10": [-1.71, 0.0, 5.2, 5.1, 5.1], "optB88-vdW": [-1.73, 0.0, 5.2, 5.1, 5.1], "RPBE": [-0.92, 0.0, 5.2, 5.1, 5.1]}, {"step": "O2* → 2 O*", "times": "43/4", "rev-vdW-DF2": [-2.72, 0.09, 12.3, 12.4, 12.5], "r²SCAN+rVV10": [-2.93, 0.15, 11.6, 11.9, 12.0], "optB88-vdW": [-2.72, 0.08, 12.4, 12.5, 12.6], "RPBE": [-2.58, 0.11, 12.0, 12.2, 12.3], "bonds_at_the_saddle": "O–O 1.65 Å", "log10_prefactor": 13.2}, {"step": "CHC* + O* → CHCO*", "times": "2", "rev-vdW-DF2": [-0.22, 1.61, -4.2, -1.2, 0.9], "r²SCAN+rVV10": [-0.03, 1.78, -6.0, -2.7, -0.3], "optB88-vdW": [-0.32, 1.57, -3.7, -0.8, 1.3], "RPBE": [-0.56, 1.57, -3.8, -0.9, 1.2], "bonds_at_the_saddle": "C–O 1.90 Å", "log10_prefactor": 13.0}, {"step": "CHCO* → CO* + CH*", "times": "2", "values": "as above"}, {"step": "CH* + O* → HCO*", "times": "5", "rev-vdW-DF2": [0.4, 1.68, -4.6, -1.5, 0.7], "r²SCAN+rVV10": [0.52, 1.84, -6.3, -2.9, -0.4], "optB88-vdW": [0.36, 1.69, -4.6, -1.5, 0.7], "RPBE": [0.28, 1.66, -4.4, -1.3, 0.9], "bonds_at_the_saddle": "C–O 1.81 Å", "log10_prefactor": 13.3}, {"step": "HCO* → CO* + H*", "times": "5", "rev-vdW-DF2": [-1.08, 0.34, 10.3, 10.8, 11.2], "r²SCAN+rVV10": [-1.15, 0.31, 10.7, 11.2, 11.5], "optB88-vdW": [-1.01, 0.39, 9.8, 10.4, 10.9], "RPBE": [-1.15, 0.35, 10.2, 10.8, 11.2], "bonds_at_the_saddle": "C–H 1.19 Å", "log10_prefactor": 13.9}, {"step": "CO* + O* → CO2*", "times": "7", "rev-vdW-DF2": [0.95, 1.43, -2.1, 0.6, 2.5], "r²SCAN+rVV10": [1.12, 1.54, -3.2, -0.3, 1.7], "optB88-vdW": [0.86, 1.39, -1.6, 1.0, 2.9], "RPBE": [0.38, 1.36, -1.2, 1.3, 3.1], "bonds_at_the_saddle": "O–C 1.78 Å", "log10_prefactor": 13.2}, {"step": "CO2* → CO2(g)", "times": "7", "rev-vdW-DF2": [0.17, 0.17, 12.3, 12.4, 12.5], "r²SCAN+rVV10": [0.27, 0.27, 11.3, 11.6, 11.8], "optB88-vdW": [0.23, 0.23, 11.7, 11.9, 12.1], "RPBE": [-0.11, 0.0, 13.0, 13.1, 13.1], "log10_prefactor": 14.0}, {"step": "H* + O* → OH*", "times": "5", "rev-vdW-DF2": [0.29, 1.29, 0.6, 2.9, 4.5], "r²SCAN+rVV10": [0.29, 1.4, -0.6, 1.9, 3.7], "optB88-vdW": [0.25, 1.3, 0.4, 2.8, 4.4], "RPBE": [0.3, 1.27, 0.8, 3.1, 4.7], "bonds_at_the_saddle": "O–H 1.36 Å", "log10_prefactor": 14.2}, {"step": "2 OH* → H2O* + O*", "times": "5/2", "rev-vdW-DF2": [-0.26, 0.11, 12.1, 12.2, 12.2], "r²SCAN+rVV10": [-0.11, 0.26, 10.5, 10.9, 11.1], "optB88-vdW": [-0.26, 0.11, 12.1, 12.2, 12.2], "RPBE": [-0.53, 0.0, 13.0, 13.1, 13.1], "bonds_at_the_saddle": "O–H 1.32 Å, H–O 1.14 Å", "log10_prefactor": 13.2}, {"step": "H2O* → H2O(g)", "times": "5/2", "rev-vdW-DF2": [0.5, 0.5, 10.1, 10.8, 11.3], "r²SCAN+rVV10": [0.64, 0.64, 8.6, 9.6, 10.2], "optB88-vdW": [0.51, 0.51, 10.0, 10.7, 11.2], "RPBE": [0.08, 0.08, 13.0, 13.1, 13.1], "log10_prefactor": 15.2}]}, {"dose": "H2", "sum": "5 H2(g) + 5 O* → 5 H2O(g)", "steps": [{"step": "H2(g) → H2*", "times": "5", "rev-vdW-DF2": [-0.47, 0.0, 5.8, 5.7, 5.7], "r²SCAN+rVV10": [-0.65, 0.0, 5.8, 5.7, 5.7], "optB88-vdW": [-0.39, 0.0, 5.8, 5.7, 5.7], "RPBE": [-0.22, 0.0, 5.8, 5.7, 5.7]}, {"step": "H2* → 2 H*", "times": "5", "rev-vdW-DF2": [-0.57, 0.02, 13.0, 13.1, 13.1], "r²SCAN+rVV10": [-0.62, 0.01, 13.0, 13.1, 13.1], "optB88-vdW": [-0.53, 0.04, 13.0, 13.1, 13.1], "RPBE": [-0.53, 0.03, 13.0, 13.1, 13.1], "bonds_at_the_saddle": "H–H 1.17 Å", "log10_prefactor": 13.3}, {"step": "H* + O* → OH*", "times": "10", "values": "as above"}, {"step": "2 OH* → H2O* + O*", "times": "5", "values": "as above"}, {"step": "H2O* → H2O(g)", "times": "5", "values": "as above"}]}]}, "competing_reactions": {"fastest_steps_of_each_reactant_and_ligand": {"Rh(C2H4)2(acac)*": [{"step": "Rh(C2H4)2(acac)* → Rh(CH3C(O)CHC(CH2)O)(C2H4)2* + H*", "values": "as above"}, {"step": "Rh(C2H4)2(acac)* → Rh(C2H4)(acac)* + C2H4*", "note": "Its top is the highest of several saddles.", "rev-vdW-DF2": [-0.13, 0.38, 9.3, 10.0, 10.4], "r²SCAN+rVV10": [-0.14, 0.44, 8.7, 9.4, 10.0], "optB88-vdW": [-0.09, 0.43, 8.8, 9.6, 10.1], "RPBE": [-0.2, 0.51, 8.0, 8.9, 9.5], "bonds_at_the_saddle": "Rh–C 2.12 Å", "log10_prefactor": 13.3}, {"step": "Rh(C2H4)2(acac)* → Rh(C2H4)2* + acac*", "rev-vdW-DF2": [0.0, 0.45, 9.1, 9.9, 10.5], "r²SCAN+rVV10": [0.02, 0.56, 7.9, 8.9, 9.7], "optB88-vdW": [0.07, 0.45, 9.0, 9.9, 10.5], "RPBE": [-0.17, 0.38, 9.8, 10.5, 11.0], "bonds_at_the_saddle": "Rh–O 2.90 Å", "log10_prefactor": 13.9}, {"step": "Rh(C2H4)2(acac)* → Rh(C2H4)2(acac)(g)", "rev-vdW-DF2": [2.46, 2.46, -6.2, -1.6, 1.6], "r²SCAN+rVV10": [3.12, 3.12, -13.2, -7.4, -3.3], "optB88-vdW": [2.48, 2.48, -6.4, -1.8, 1.4], "RPBE": [-0.47, 0.0, 13.0, 13.1, 13.1], "log10_prefactor": 20.0}], "O2*": [{"step": "O2* → 2 O*", "values": "as above"}, {"step": "O2* → O2(g)", "rev-vdW-DF2": [1.7, 1.7, -1.0, 2.1, 4.2], "r²SCAN+rVV10": [1.71, 1.71, -1.1, 2.0, 4.1], "optB88-vdW": [1.73, 1.73, -1.3, 1.8, 3.9], "RPBE": [0.92, 0.92, 7.3, 8.9, 10.0], "log10_prefactor": 17.0}], "H2*": [{"step": "H2* → 2 H*", "values": "as above"}, {"step": "H2* → H2(g)", "values": "as above"}], "C2H4*": [{"step": "C2H4* → CH2CH* + H*", "values": "as above"}, {"step": "C2H4* → C2H4(g)", "rev-vdW-DF2": [1.26, 1.26, 3.3, 5.4, 6.9], "r²SCAN+rVV10": [1.49, 1.49, 0.7, 3.3, 5.1], "optB88-vdW": [1.23, 1.23, 3.6, 5.7, 7.2], "RPBE": [0.51, 0.51, 11.2, 12.0, 12.5], "log10_prefactor": 16.5}, {"step": "C2H4* → 2 CH2*", "rev-vdW-DF2": [0.23, 1.23, 0.4, 2.6, 4.1], "r²SCAN+rVV10": [0.11, 1.25, 0.2, 2.4, 3.9], "optB88-vdW": [0.42, 1.32, -0.6, 1.7, 3.4], "RPBE": [0.47, 1.39, -1.3, 1.1, 2.8], "bonds_at_the_saddle": "C–C 1.97 Å", "log10_prefactor": 13.4}], "acac*": [{"step": "acac* → CH3C(O)CHC(CH2)O* + H*", "rev-vdW-DF2": [-0.29, 0.39, 10.5, 11.1, 11.4], "r²SCAN+rVV10": [-0.41, 0.32, 11.2, 11.6, 11.9], "optB88-vdW": [-0.25, 0.46, 9.8, 10.4, 10.9], "RPBE": [-0.26, 0.43, 10.1, 10.7, 11.2], "bonds_at_the_saddle": "C–H 1.42 Å", "log10_prefactor": 14.5}, {"step": "acac* + O* → CH3C(O)CHC(CH2)O* + OH*", "rev-vdW-DF2": [0.0, 1.11, 3.2, 5.0, 6.3], "r²SCAN+rVV10": [-0.12, 1.1, 3.3, 5.1, 6.4], "optB88-vdW": [0.01, 1.17, 2.5, 4.4, 5.8], "RPBE": [0.04, 1.17, 2.6, 4.5, 5.9], "bonds_at_the_saddle": "C–H 1.43 Å, H–O 1.35 Å", "log10_prefactor": 14.8}]}, "the_precursor_alone": {"about": "One dose and purge of the precursor on the clean face at 400 °C, in rev-vdW-DF2's simulation.", "gases_given_off_less_taken_up_per_nm2": {"H2(g)": 11, "CO(g)": 4.7, "C2H4(g)": 3.1, "Rh(C2H4)2(acac)(g)": -2.4, "C2H2(g)": 0.052, "CH2CO(g)": 0.022}, "left_on_each_nm2": {"C2*": 4.1, "C*": 1.8, "CHC*": 0.056}, "one_of_its_routes": "Rh(C2H4)2(acac)(g) → Rh(s) + 2 C2H4(g) + 2 CO(g) + 7/2 H2(g) + 3/2 C2*", "steps": [{"step": "Rh(C2H4)2(acac)(g) → Rh(C2H4)2(acac)*", "values": "as above"}, {"step": "Rh(C2H4)2(acac)* → Rh(C2H4)2* + acac*", "values": "as above"}, {"step": "acac* → CH3C(O)CHC(CH2)O* + H*", "values": "as above"}, {"step": "CH3C(O)CHC(CH2)O* → CH2C(O)CHC(CH2)O* + H*", "values": "as above"}, {"step": "CH2C(O)CHC(CH2)O* → CH2C(O)CHC(CH)O* + H*", "values": "as above"}, {"step": "CH2C(O)CHC(CH)O* → CH2C(O)CHCO* + CH*", "values": "as above"}, {"step": "Rh(C2H4)2* → Rh(C2H4)* + C2H4*", "values": "as above"}, {"step": "CH2C(O)CHCO* → CH2C(CH)O* + CO*", "values": "as above"}, {"step": "CH2C(CH)O* → CH2C(C)O* + H*", "values": "as above"}, {"step": "CH2C(C)O* → CH2CO* + C*", "values": "as above"}, {"step": "Rh(C2H4)* → Rh* + C2H4*", "values": "as above"}, {"step": "CH2CO* → CHCO* + H*", "values": "as above"}, {"step": "CHCO* → CO* + CH*", "values": "as above"}, {"step": "C2H4* → C2H4(g)", "times": "2", "values": "as above"}, {"step": "CO* → CO(g)", "times": "2", "values": "as above"}, {"step": "CH* → C* + H*", "times": "1/2", "rev-vdW-DF2": [0.28, 1.03, 3.5, 5.2, 6.4], "r²SCAN+rVV10": [0.17, 0.98, 3.9, 5.6, 6.8], "optB88-vdW": [0.35, 1.09, 2.8, 4.6, 5.9], "RPBE": [0.37, 1.1, 2.7, 4.5, 5.9], "bonds_at_the_saddle": "C–H 1.61 Å", "log10_prefactor": 14.2}, {"step": "CH* + C* → CHC*", "times": "3/2", "rev-vdW-DF2": [0.45, 1.33, -1.1, 1.3, 3.1], "r²SCAN+rVV10": [0.57, 1.42, -2.1, 0.5, 2.4], "optB88-vdW": [0.45, 1.31, -1.0, 1.5, 3.2], "RPBE": [0.42, 1.3, -0.8, 1.6, 3.3], "bonds_at_the_saddle": "C–C 2.29 Å", "log10_prefactor": 13.0}, {"step": "CHC* → C2* + H*", "times": "3/2", "rev-vdW-DF2": [0.56, 1.32, 0.6, 2.9, 4.5], "r²SCAN+rVV10": [0.49, 1.31, 0.7, 2.9, 4.5], "optB88-vdW": [0.6, 1.36, 0.2, 2.6, 4.2], "RPBE": [0.59, 1.35, 0.3, 2.6, 4.2], "bonds_at_the_saddle": "C–H 1.63 Å", "log10_prefactor": 14.5}, {"step": "2 H* → H2*, with no saddle by assumption", "times": "7/2", "values": "as above"}, {"step": "H2* → H2(g)", "times": "7/2", "values": "as above"}, {"step": "Rh* → Rh(s)", "values": "as above"}]}, "by_thermodynamics": {"about": "Each reactant's most favourable overall reaction by itself or with the film, whatever its rate, among the calculated solids and this network's gases, by rev-vdW-DF2's free energy at 300 °C.", "Rh(C2H4)2(acac)": {"reaction": "Rh(C2H4)2(acac)(g) → Rh(s) + 17/4 C(s) + CO2(g) + 15/4 CH4(g)", "electronic energy, and free energy at 200, 300 and 400 °C with each gas at 1 bar, in eV": {"rev-vdW-DF2": [-3.92, -6.36, -6.82, -7.26], "r²SCAN+rVV10": [-3.89, -6.33, -6.79, -7.23], "optB88-vdW": [-3.87, -6.32, -6.78, -7.22], "RPBE": [-3.81, -6.25, -6.71, -7.15]}, "agreement": "The functionals agree on the sign at 300 °C, where they differ by up to 0.11 eV, or 2% of its mean size."}, "O2": {"reaction": "Rh(s) + O2(g) → RhO2(s)", "electronic energy, and free energy at 200, 300 and 400 °C with each gas at 1 bar, in eV": {"rev-vdW-DF2": [-2.83, -1.84, -1.65, -1.45], "r²SCAN+rVV10": [-3.03, -2.04, -1.85, -1.66], "optB88-vdW": [-3.05, -2.07, -1.87, -1.68], "RPBE": [-1.83, -0.85, -0.65, -0.46]}, "agreement": "The functionals agree on the sign at 300 °C, where they differ by up to 1.22 eV, or 81% of its mean size."}, "H2": "none"}, "decomposition_in_the_gas": {"method": "Single points in Gaussian bases in our DFT code, on PBE0-D3(BJ) structures, for the single steps that a search with the learned potential OrbMol-v2 found likeliest. Saddles have transition-state theory's rates, and bonds that break without one a ceiling, from rejoining at every collision. The rates are for 10 Pa of the vapour in 100 Pa of N2, and are forward ones alone, so less is lost where the products rejoin. Surfaces, chains and routes of several steps aren't counted, and can be far faster. Against 5 measured rates of silanes' and aluminium alkyls' eliminations at high pressure, the rates were off by a mean factor of 18.1 in ωB97M-V, 19.8 in PBE0-D3(BJ) and 86.0 in r²SCAN-D4. As free-energy barriers, in ωB97M-V, 8 differences between them of over 0.2 eV (0.68 on average) were 29% off, and 100% had the right sign. So ωB97M-V missed our pass mark (tenfold, with differences under 50% off and 85% right in sign). No transition metal's rate was checked, nor the slowing at low pressure. These rates aren't in the simulation.", "Rh(C2H4)2(acac)": {"fastest_at_400_°C": "Rh(C2H4)2(acac) → Rh(C2H4)(acac) + C2H4", "log10 of a ceiling on the calculated channels' forward rate per second at 200, 300 and 400 °C": {"ωB97M-V": [1.4, 4.4, 6.1], "PBE0-D3(BJ)": [0.0, 3.3, 5.5], "r²SCAN-D4": [-1.6, 2.0, 4.5], "ωB97M(2)": [-1.4, 2.2, 4.6], "CCSD(T)": [-1.0, 2.5, 4.9]}}, "O2": {"fastest_at_400_°C": "O2 → 2 O", "log10 of a ceiling on the calculated channels' forward rate per second at 200, 300 and 400 °C": {"ωB97M-V": [-48.3, -38.7, -32.0], "PBE0-D3(BJ)": [-49.1, -39.4, -32.5], "r²SCAN-D4": [-51.4, -41.2, -34.1], "ωB97M(2)": [-47.9, -38.4, -31.7], "CCSD(T)": [-45.8, -36.6, -30.2]}}, "H2": {"fastest_at_400_°C": "H2 → 2 H", "log10 of a ceiling on the calculated channels' forward rate per second at 200, 300 and 400 °C": {"ωB97M-V": [-39.8, -31.6, -25.8], "PBE0-D3(BJ)": [-38.0, -30.1, -24.5], "r²SCAN-D4": [-39.4, -31.3, -25.6], "ωB97M(2)": [-39.8, -31.6, -25.8], "CCSD(T)": [-40.2, -31.9, -26.1]}}}}, "simulated_growth": {"about": "Simulated every 25 °C. Growth is the metal's atoms a nm² in the last cycle, and counts from 0.15. It's unlimited, as in chemical vapour deposition, if it's over 30 or if a dose of the precursor by itself still deposits over a quarter as much after 200 to 1,900 s of it, on the shared steps, which lack any traps or routes that this cycle's add. That deposit may then still be changing, by tenfold or more. What one reactant deposits otherwise is named at about that share, and etching is a net loss of the metal. Such rates assume an endless supply of gas. Self-limited growth needn't be saturated, since the cycle may clear the residues that stop a reactant by itself. A window is where growth is self-limited, the metal's share of the deposit is within 9 at.% of the film's, the precursor doesn't go on depositing with its residues, and no foreign solid is named. One is named only if it's favoured at the end of every dose (in unlimited growth, of the precursor's), among the elements and the incomplete set of compounds, nearly all binary, that were calculated. The face also has to hold over one atom a nm² of each of its foreign elements, even if only in whole ligands, so a solid may be favoured within a window too. Of several, the one that gains most for each of its atoms is named, though another may be more stable. All four functionals put every checked deposition from a halide, a carbonyl or RuO4 too far uphill, by about half of its enthalpy's mean size, so a lack of growth, or etching, may be false even where they agree.", "doubt": "The precursor's carbon has no sink in the model's main runs, so any that stays shuts the face, and limits the growth by assumption. A lack of deposition by the precursor alone, or a window's upper end, is therefore no sign that it's stable. In the other limit, if its carbon can also become graphite with no barrier, which may be too easy, the precursor alone first goes on depositing at 150 °C in rev-vdW-DF2. Only bare C atoms and chains become graphite, so any other fragments can jam the face, and delay that by over 100 K. RhO2 leaves as fast as its vapour pressure in the model allows at 350 to 400 °C in RPBE. That rate is an upper bound, and the pressure can be several powers of ten off, so any etching, onset or end of growth there is unsure. Up to 400 °C the film is etched as RhO2 in only some functionals (375 to 400 °C in RPBE), so that may be their error. At 375 °C that gas's vapour pressure is about 1e-17 Pa in rev-vdW-DF2, 1e-23 Pa in r²SCAN+rVV10, 1e-18 Pa in optB88-vdW and 1e-5 Pa in RPBE.", "rev-vdW-DF2": {"outcomes": {"50 °C": "no growth of Rh, with solid C favoured", "75 °C": "self-limited growth, with solid C favoured", "100 to 650 °C": "self-limited growth"}, "°C": [100, 150, 200, 250, 300, 350, 400], "Rh in a cycle": [1.4, 1.8, 1.6, 1.6, 2.0, 2.3, 2.4], "Rh from the precursor alone, with no sink for its carbon": [0, 0, 0, 0, 0, 0, 0], "Rh from the precursor alone, if its residues can form solids, and its carbon graphite, with no barrier": [0.028, 0.38, 3.2, 44, 410, 2700, 13000], "C left in broken ligands by its first dose": [14, 13, 10, 9.7, 10, 10, 10], "at_50_°C_where_the_cycles_give_no_growth": {"left_on_each_nm2": {"O*": 7.7, "CH3C(O)O*": 5.3, "H*": 3.7, "CH3C*": 1.1}, "most_limiting_step": "CH2C(O)O* → CHC(O)O* + H*, in the dose and purge of O2. Its barrier on the bare face is 0.81 eV. Made ten times faster both ways, it raises the growth a few cycles later from 0.022 to 0.1, the most of 5 tried that pile up no residue. Over the last 20 of 200 more cycles the mean growth is 0.11 with that haste, and 0.033 without."}}, "r²SCAN+rVV10": {"outcomes": {"50 to 75 °C": "no growth of Rh, with solid C favoured", "100 to 650 °C": "self-limited growth"}, "°C": [100, 150, 200, 250, 300, 350, 400], "Rh in a cycle": [0.81, 1.8, 1.8, 2.0, 2.0, 2.4, 2.7], "Rh from the precursor alone, with no sink for its carbon": [0, 0, 0, 0, 0, 0.0064, 0.0066], "Rh from the precursor alone, if its residues can form solids, and its carbon graphite, with no barrier": [0.016, 0.027, 1.5, 25, 250, 1800, 8900], "still_changing_in_the_last_cycle": "75 °C", "C left in broken ligands by its first dose": [16, 15, 12, 12, 11, 11, 12], "at_75_°C_where_the_cycles_give_no_growth": {"left_on_each_nm2": {"H*": 13, "O*": 7.7, "CH3C(O)O*": 4.3, "CH3C*": 2.6}, "most_limiting_step": "CH2C(O)O* → CHC(O)O* + H*, in the dose and purge of O2. Its barrier on the bare face is 0.92 eV. Made ten times faster both ways, it raises the growth a few cycles later from 0.0028 to 0.086, the most of 3 tried that pile up no residue. Over the last 20 of 200 more cycles the mean growth is 0.094 with that haste, and 0.0033 without."}}, "optB88-vdW": {"outcomes": {"50 °C": "no growth of Rh, with solid C favoured", "75 to 650 °C": "self-limited growth"}, "°C": [100, 150, 200, 250, 300, 350, 400], "Rh in a cycle": [1.7, 2.2, 2.3, 2.0, 2.2, 2.7, 3.0], "Rh from the precursor alone, with no sink for its carbon": [0, 0, 0, 0.0062, 0.011, 0.013, 0.017], "Rh from the precursor alone, if its residues can form solids, and its carbon graphite, with no barrier": [0.0087, 0.78, 13, 170, 1400, 8500, 39000], "C left in broken ligands by its first dose": [15, 13, 12, 11, 11, 11, 11], "at_50_°C_where_the_cycles_give_no_growth": {"left_on_each_nm2": {"O*": 8.0, "CH3C(O)O*": 2.8, "CH3C(CH)O*": 2.5, "CH3C*": 0.87}}}, "RPBE": {"outcomes": {"50 to 350 °C": "no growth of Rh", "375 to 650 °C": "etching"}, "°C": [100, 150, 200, 250, 300, 350, 400], "Rh in a cycle": [0, 0, 0, 0, 0, -0.073, -1.5], "Rh from the precursor alone, with no sink for its carbon": [0, 0, 0, 0, 0, 0, 0], "Rh from the precursor alone, if its residues can form solids, and its carbon graphite, with no barrier": [0, 0, 0, 0, 0, 0, 0], "C left in broken ligands by its first dose": [0, 0, 0, 0, 0, 0, 0], "at_350_°C_where_the_cycles_give_no_growth": {"left_on_each_nm2": {}}}, "rev-vdW-DF2, if every adsorbate crowds every other": {"50 °C": "no growth of Rh, with solid C favoured", "75 to 150 °C": "self-limited growth, with solid C favoured", "175 to 650 °C": "self-limited growth"}}, "one_simulated_cycle": {"about": "Cycle 3 of rev-vdW-DF2's simulation at 250 °C, on each nm². Only the largest amounts are given.", "doses": [{"dose": "Rh(C2H4)2(acac)", "gases_given_off_less_taken_up": {"H2(g)": 7.5, "CO(g)": 3.1, "Rh(C2H4)2(acac)(g)": -1.6, "C2H4(g)": 0.66, "CH2CO(g)": 0.085}, "left_after_its_purge": {"CH*": 3.7, "CHC*": 2.2, "C2*": 0.49, "C*": 0.45}}, {"dose": "O2", "gases_given_off_less_taken_up": {"O2(g)": -17, "CO2(g)": 9.7, "H2O(g)": 2.2, "H2(g)": 0.82}, "left_after_its_purge": {"O*": 13}}, {"dose": "H2", "gases_given_off_less_taken_up": {"H2(g)": -13, "H2O(g)": 13}, "left_after_its_purge": {}}]}, "simulated_window_up_to_400_°C": {"rev-vdW-DF2": "100 to 400 °C", "r²SCAN+rVV10": "100 to 400 °C", "optB88-vdW": "75 to 400 °C", "RPBE": "none", "agreement": "The functionals disagree on whether there is one.", "rev-vdW-DF2, if every adsorbate crowds every other": "175 to 400 °C", "rev-vdW-DF2, if the steps whose tops weren't found have no barrier": "100 to 400 °C", "what the precursor's own deposition leaves of each window if its carbon can also become graphite with no barrier": {"rev-vdW-DF2": "100 to 150 °C", "r²SCAN+rVV10": "100 to 175 °C", "optB88-vdW": "75 to 125 °C"}, "caveat": "Within rev-vdW-DF2's window, a long dose of the precursor by itself favours solid C. It might go on decomposing on that solid, which the model can't show, so a real window may end far lower.", "solids_within_a_cycle": "At 250 °C rev-vdW-DF2 favours solid C after Rh(C2H4)2(acac), by 1.03 eV an atom; and RhO2 after O2, by 0.38 eV an atom. The model keeps such atoms on top, for another dose to remove, so a real film may be less pure, or that solid.", "self-limited growth, without the window's other conditions": {"rev-vdW-DF2": "75 to 400 °C", "r²SCAN+rVV10": "100 to 400 °C", "optB88-vdW": "75 to 400 °C", "RPBE": "none"}}}